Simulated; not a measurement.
{"formula": "C26H24MnN6O2S2", "space_group": "P-1", "property": "magnetic ordering temperature, exchange couplings and magnons", "method": {"name": "r²SCAN+rVV10 fit to collinear orders' energies, with a classical Monte Carlo", "program": "The DFT code and UppASD 6.0.2", "known_error": "On insulators in our tests, it came within a quarter of the measured ordering temperature for 8 of 17, and was mostly too high."}, "notes": ["The couplings are from the energies of collinear orders, with the relaxed crystal held. 14 runs were made, in cells of up to 122 atoms. The k-meshes have 8 to 12 points.", "The Curie–Weiss temperature is much rougher than an ordering temperature, and can have the wrong sign where couplings compete.", "A coupling's neighbours are the number of such pairs that an atom of its first site has, on average.", "With the same couplings, quantum spins S would have mean-field and Curie–Weiss temperatures (S + 1)/S times as large as these classical ones.", "For Cr, Mn, Fe and Ni, r²SCAN's couplings are about 1.2 to 2.2 times too strong (judging by Alaei et al., arXiv:2504.15764). Classical spins order too low, which partly hides that in the temperature.", "The remaining notes are on the crystal's structure and ground state.", "Without a U, the gap in r²SCAN+rVV10 of a compound with moments on an open d shell can be several times too narrow.", "r²SCAN+rVV10 can choose the wrong magnetic order, or give one to a crystal that really has none."], "caution": "Some of these results are doubtful; see the notes after them.", "values": {"neel_temperature_K": null, "mean_field_temperature_K": 55, "curie_weiss_temperature_K": -56, "model_keeps_the_order": true, "magnon_bandwidth_meV": 5.7, "fastest_magnon_speed_km_per_s": 4.9, "mean_spins_with_what_they_induce_μB": {"Mn": 5.0}, "chief_couplings": [{"pair": "Mn–Mn", "distance_Å": 5.66, "neighbours": 2, "spins": "opposed", "J_meV": -7.16}, {"pair": "Mn–Mn", "distance_Å": 8.64, "neighbours": 2, "spins": "opposed", "J_meV": -0.01}, {"pair": "Mn–Mn", "distance_Å": 8.95, "neighbours": 2, "spins": "parallel", "J_meV": -0.01}]}, "structure": {"cell": {"a": 5.661, "b": 8.641, "c": 12.666, "alpha": 85.59, "beta": 84.66, "gamma": 74.27}, "sites": [["N", "2i", 0.0202, 0.7663, 0.9374], ["N", "2i", 0.0537, 0.4276, 0.1468], ["N", "2i", 0.3253, 0.8913, 0.0809], ["H", "2i", 0.049, 0.4536, 0.3599], ["H", "2i", 0.1208, 0.3624, 0.6933], ["H", "2i", 0.1324, 0.05, 0.2771], ["H", "2i", 0.1994, 0.6235, 0.1531], ["H", "2i", 0.2626, 0.2033, 0.5751], ["H", "2i", 0.3058, 0.7966, 0.7], ["H", "2i", 0.3328, 0.2089, 0.1208], ["H", "2i", 0.3018, 0.4034, 0.8566], ["H", "2i", 0.3733, 0.4385, 0.208], ["H", "2i", 0.3937, 0.6457, 0.9656], ["H", "2i", 0.4161, 0.0536, 0.4127], ["H", "2i", 0.4646, 0.6558, 0.5332], ["Mn", "1a", 0, 0, 0], ["C", "2i", 0.0667, 0.5609, 0.311], ["C", "2i", 0.064, 0.1177, 0.3474], ["C", "2i", 0.113, 0.7183, 0.4685], ["C", "2i", 0.1465, 0.279, 0.1104], ["C", "2i", 0.1372, 0.2033, 0.5153], ["C", "2i", 0.1832, 0.7977, 0.639], ["C", "2i", 0.1871, 0.5153, 0.2017], ["C", "2i", 0.1861, 0.5189, 0.8791], ["C", "2i", 0.2206, 0.6399, 0.3683], ["C", "2i", 0.2292, 0.6401, 0.9313], ["C", "2i", 0.2239, 0.1191, 0.4241], ["C", "2i", 0.2719, 0.7188, 0.5465], ["C", "2i", 0.4957, 0.9067, 0.1216], ["O", "2i", 0.4326, 0.6351, 0.3357], ["S", "2i", 0.2717, 0.0683, 0.8223]], "relaxed_in": "r²SCAN+rVV10", "starting_structure": "a measured one from the Crystallography Open Database"}, "ground_state": {"method": "r²SCAN+rVV10", "program": "dft", "energy_above_hull_meV_per_atom": 207, "magnetic_order": "antiferromagnetic"}, "notes_on_the_results": {"notes": ["They are fitted to E = −Σ J e·e over pairs of unit vectors, so a positive J favours parallel spins. There are 4 couplings, out to 12.7 Å, which take in those of longer bonds. Of the couplings, 1 is too small to tell from none, and taken as none. The fit misses the energies by 0.00 meV per spin, where those energies span 14 meV per spin.", "All of one atom's couplings add up to: Mn +14.3 meV. In such a sum each counts as positive where it favours this order. In the model, parallel spins lie 14 meV per spin above this order, with the structure held.", "In the model this order is stable against every small turn, so no spiral, canting or other order lies lower.", "In a classical Monte Carlo (UppASD) it orders at 2.9 K, against 55 K in mean field. Its couplings of over a twentieth of the strongest join the spins only into chains. The Monte Carlo's figure then rests on what little holds the order together, and on the shape of the sample that was simulated, so it isn't given as a value. Whether and where the real crystal orders would also depend on quantum fluctuations and on the anisotropy, which is left out.", "The magnons are from linear spin-wave theory without anisotropy. The long waves' speed in the slowest direction couldn't be settled.", "The remaining notes are on the crystal's structure and ground state.", "Its volume ends 7% smaller than in the measured structure from which it began. The calculation leaves out thermal and zero-point expansion."]}, "run_times": {"this_property": ["r²SCAN+rVV10 single point, 14 runs (122 atoms, spin-polarised): from 22 s to 34 s (both of those: 12 k-points) on 16 vCPUs (AMD EPYC), summing to 6.7 min.", "UppASD, classical Heisenberg Monte Carlo temperature scan with the model's ground state and spin waves (2 spins and 6 couplings per cell, supercells of some thousands of spins): 18 s on 16 vCPUs (Intel Xeon).", "Together these used 1.9 vCPU-hours."]}}